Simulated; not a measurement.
{"material": "ZrO2 with Sr on 6.25% of the cation sites and Mo on 6.25% of the cation sites, stress-free", "wanted": "its permittivity, stiffness and piezoelectric constants", "series": ["Fluorite oxides with 2 Sr on cation sites and 2 Mo on cation sites, in a cell of 32 formula units, stress-free: the host changes", "ZrO2 with 2 X on cation sites and 2 Mo on cation sites, in a cell of 32 formula units, stress-free: the element X changes", "ZrO2 with n Sr on cation sites and n Mo on cation sites, in a cell of 32 formula units, stress-free: the number n changes"], "method": "Plane-wave PAW DFT in our DFT code, at 0 K, in a neutral periodic cell of 32 formula units, Zr28Sr2Mo2O64, with a smooth cutoff centred at 570 eV (510 in HSE06). Structures were searched with the learned potential PET-MAD, and relaxed on the forces of r²SCAN+rVV10. The cations are in one fixed quasi-random arrangement. The search for the tetragonal phase leans against forms in which Hf and Zr lose their eighth bond, so such a form can lie lower. The cell's edges are relaxed and its angles held, but for the monoclinic one. Values in r²SCAN, PBEsol, LDA and HSE06 are each relaxed again in that functional, on its own lattice. Gaps are between the last filled and the first empty level on four k-points that include Γ, after a search for lower electronic states. Optical permittivities and Born charges are by perturbation theory, on k-points that our DFT code refines. The ions' harmonic response, the stiffness and the Berry phases are by finite differences on the k-point (¼, ¼, ¼), and in HSE06 on those four points.", "definitions": "Permittivities are relative and at fixed strain, stiffnesses are at fixed field, and piezoelectric constants are the proper ones. All are those of one domain, with no part from moving walls, hopping defects or a change of phase. Axes 1, 2 and 3 are x, y and z, which lie along or near each cell's a, b and c. In the polar phase a is the long axis, and c points along the polarisation as counted from the fluorite structure. The tetragonal phase has a cell like the fluorite's, and its fourfold axis is that of its largest shift, which is usually a. d33f is along c, with the plane across it clamped. A mean is a third of the trace. The effective polar frequency is that at which one vibration with all the Born charges' strength would give the ions' part of the permittivity. The shifts are means along axis 3, for a field or a strain along it, and linearity is tested only there. Coordinations are Hoppe's effective ones.", "known_errors": ["Mean errors of r²SCAN+rVV10 against measurements at room temperature, with marks that were set beforehand: monoclinic and polar fluorites' static permittivity, 17% on 4 values (mark 25%); bulk yttria-stabilised zirconia's static permittivity, 21% on 4 values (mark 20%) and 44% on 1 change with doping, which misses; doped tetragonal and cubic films' static permittivity, 41% on 6 values (mark 25%), which misses; yttria-stabilised zirconia's optical permittivity, 9% on 1 value (mark 10%).", "For HfO2 and its alloys alone, the sizes were off by these amounts: static permittivity −31 to +145% (8 values).", "For ZrO2 and its alloys alone, the sizes were off by these amounts: static permittivity −11 to +27% (6 values); optical permittivity +9% (1 value).", "Laboratories differ by up to about half on these permittivities. Stiffnesses, piezoelectric constants, strained films and uncompensated vacancies weren't checked against measurements.", "Against denser k-meshes, in one or two doped cells, the semilocal permittivities, stiffnesses and e33 moved by 0.2% at most, and the shears' e by under 2%, but the one k-point splits tetragonal HfO2's two equal principal values by up to 6%.", "In 16 polar cells VASP, along our DFT code's patterns of shifts, differed on average by 2.9% in the ions' part of ε33, 3.7% in e33 and 0.6% in C33.", "In 3 doped hafnias, the standard deviation between two or three quasi-random arrangements was 0 to 2% in the monoclinic phase's mean static permittivity, 1 to 5% in the polar one's, 18 to 39% in the tetragonal one's and 7 to 43% in e33.", "In 5 doped zirconias, the standard deviation between two or three quasi-random arrangements was 0 to 1% in the monoclinic phase's mean static permittivity, 1 to 10% in the polar one's, 2 to 7% in the tetragonal one's and 3 to 32% in e33."], "doubts": ["Some of these results are doubtful; see the notes after them."], "phases": {"polar orthorhombic (Pca2₁)": {"mean_static_permittivity": {"r²SCAN+rVV10": 31.1, "r²SCAN": 55.6, "PBEsol": 31.7, "LDA": 28.7}, "static_permittivity_11_22_33": {"r²SCAN+rVV10": [23.1, 32.3, 38.1], "r²SCAN": [23.5, 35.7, 107.8], "PBEsol": [24.6, 34.2, 36.3], "LDA": [23.3, 30.9, 32.1]}, "mean_optical_permittivity": {"r²SCAN+rVV10": 5.19, "r²SCAN": 5.09, "PBEsol": 5.68, "LDA": 5.7}, "e33_C_per_m2": {"r²SCAN+rVV10": -2.82, "r²SCAN": -6.66, "PBEsol": -2.32, "LDA": -2.34}, "e31_C_per_m2": {"r²SCAN+rVV10": -3.28, "r²SCAN": -7.33, "PBEsol": -2.67, "LDA": -1.75}, "e32_C_per_m2": {"r²SCAN+rVV10": -2.76, "r²SCAN": -7.53, "PBEsol": -2.28, "LDA": -1.92}, "e15_C_per_m2": {"r²SCAN+rVV10": -0.33, "r²SCAN": -0.48, "PBEsol": -0.32, "LDA": -0.18}, "e24_C_per_m2": {"r²SCAN+rVV10": 0.88, "r²SCAN": 1.15, "PBEsol": 0.89, "LDA": 0.94}, "d33_pm_per_V": {"r²SCAN+rVV10": -5.5, "r²SCAN": -20.5, "PBEsol": -4.4, "LDA": -5.5}, "d31_pm_per_V": {"r²SCAN+rVV10": -9.1, "r²SCAN": -38.4, "PBEsol": -6.8, "LDA": -2.0}, "d32_pm_per_V": {"r²SCAN+rVV10": -3.7, "r²SCAN": -19.7, "PBEsol": -3.1, "LDA": -2.6}, "d15_pm_per_V": {"r²SCAN+rVV10": -4.8, "r²SCAN": -11.1, "PBEsol": -4.7, "LDA": -2.3}, "d24_pm_per_V": {"r²SCAN+rVV10": 12.1, "r²SCAN": 25.3, "PBEsol": 12.9, "LDA": 12.7}, "d33f_pm_per_V": {"r²SCAN+rVV10": -8.73, "r²SCAN": -26.92, "PBEsol": -7.27, "LDA": -7.15}, "C11_C22_C33_GPa": {"r²SCAN+rVV10": [274, 336, 331], "r²SCAN": [189, 277, 306], "PBEsol": [282, 332, 327], "LDA": [344, 360, 339]}, "C23_C13_C12_GPa": {"r²SCAN+rVV10": [106, 77, 100], "r²SCAN": [69, 32, 42], "PBEsol": [112, 88, 109], "LDA": [126, 116, 143]}, "C44_C55_C66_GPa": {"r²SCAN+rVV10": [74, 67, 103], "r²SCAN": [52, 42, 78], "PBEsol": [70, 65, 99], "LDA": [76, 77, 112]}, "Hill_bulk_and_shear_moduli_GPa": {"r²SCAN+rVV10": [166, 90], "r²SCAN": [109, 69], "PBEsol": [172, 87], "LDA": [201, 95]}, "gap_eV": {"r²SCAN+rVV10": 2.29, "r²SCAN": 2.38, "PBEsol": 1.99, "LDA": 1.97}, "lattice_constants_A": {"r²SCAN+rVV10": [5.291, 5.092, 5.116], "r²SCAN": [5.338, 5.111, 5.137], "PBEsol": [5.275, 5.081, 5.104], "LDA": [5.223, 5.044, 5.062]}, "no_value": {"HSE06": "It relaxed to a structure nearer to the tetragonal phase. It ended 0.24 Å rms from the pure tetragonal phase, with 0 atoms over 0.7 Å from its sites, and 12% of the way to the monoclinic phase."}, "what_explains_them_in_r²SCAN+rVV10": {"volume_per_cation_site_A3": 34.46, "density_g_per_cm3": 5.941, "by_element": {"Sr": {"coordination": 6.9, "bond_A": 2.398, "bader_charge_e": 1.59, "mean_born_charge_e": 2.64, "shift_against_O_pm_per_MV_per_cm": 1.55, "shift_against_O_pm_per_percent_of_strain": -2.74}, "Zr": {"coordination": 6.5, "bond_A": 2.142, "bader_charge_e": 2.68, "mean_born_charge_e": 5.42, "shift_against_O_pm_per_MV_per_cm": 1.44, "shift_against_O_pm_per_percent_of_strain": -1.72}, "Mo": {"coordination": 5.6, "bond_A": 1.938, "bader_charge_e": 2.84, "mean_born_charge_e": 6.41, "shift_against_O_pm_per_MV_per_cm": 1.69, "shift_against_O_pm_per_percent_of_strain": -2.54}, "O": {"coordination": 3.2, "bond_A": 2.123, "bader_charge_e": -1.31, "mean_born_charge_e": -2.65}}, "largest_shear_stress_that_the_held_shape_leaves_GPa": 0.7, "anions'_mean_polar_shift_A": 0.265, "effective_polar_frequency_per_cm": 268, "ions'_part_of_the_permittivity_33": {"linear": 32.9, "between fields of ±1 MV/cm": 33.8}, "with_the_ions_clamped": {"e33_C_per_m2": 0.63, "C33_GPa": 418}, "ions'_part_of_e33_C_per_m2": {"linear": -3.45, "between strains of ±0.5%": -3.47}}}, "tetragonal (P4₂/nmc)": {"mean_static_permittivity": {"r²SCAN+rVV10": 36.8, "r²SCAN": 38.9, "PBEsol": 40.2, "LDA": 39.1, "HSE06": 38.8}, "static_permittivity's_principal_values": {"r²SCAN+rVV10": [23.6, 41.1, 45.8], "r²SCAN": [24.0, 44.2, 48.5], "PBEsol": [25.9, 44.1, 50.6], "LDA": [30.1, 34.9, 52.2], "HSE06": [24.9, 44.9, 46.8]}, "mean_optical_permittivity": {"r²SCAN+rVV10": 5.1, "r²SCAN": 5.07, "PBEsol": 5.59, "LDA": 5.63, "HSE06": 4.69}, "Hill_bulk_and_shear_moduli_GPa": {"r²SCAN+rVV10": [181, 53]}, "gap_eV": {"r²SCAN+rVV10": 2.57, "r²SCAN": 2.6, "PBEsol": 2.26, "LDA": 2.18, "HSE06": 3.83}, "lattice_constants_A": {"r²SCAN+rVV10": [5.22, 5.145, 5.111], "r²SCAN": [5.245, 5.156, 5.125], "PBEsol": [5.201, 5.133, 5.098], "LDA": [5.123, 5.104, 5.054], "HSE06": [5.229, 5.14, 5.11]}, "share_of_Hf_and_Zr_with_eight_bonds_of_those_that_vacancies_allow": {"r²SCAN+rVV10": 0.89, "r²SCAN": 0.82, "PBEsol": 0.89, "LDA": 0.96, "HSE06": 0.82}, "what_explains_them_in_r²SCAN+rVV10": {"volume_per_cation_site_A3": 34.32, "density_g_per_cm3": 5.965, "by_element": {"Sr": {"coordination": 7.9, "bond_A": 2.447, "bader_charge_e": 1.6, "mean_born_charge_e": 2.6, "shift_against_O_pm_per_MV_per_cm": 1.2}, "Zr": {"coordination": 6.5, "bond_A": 2.149, "bader_charge_e": 2.69, "mean_born_charge_e": 5.46, "shift_against_O_pm_per_MV_per_cm": 1.67}, "Mo": {"coordination": 4.1, "bond_A": 1.805, "bader_charge_e": 2.81, "mean_born_charge_e": 5.86, "shift_against_O_pm_per_MV_per_cm": 0.93}, "O": {"coordination": 3.0, "bond_A": 2.112, "bader_charge_e": -1.32, "mean_born_charge_e": -2.65}}, "largest_shear_stress_that_the_held_shape_leaves_GPa": 0.2, "anions'_mean_tetragonal_shift_along_a_b_c_A": [0.25, 0.14, 0.04], "effective_polar_frequency_per_cm": 240, "ions'_part_of_the_permittivity_33": {"linear": 39.3, "between fields of ±1 MV/cm": 39.4}}}, "monoclinic (P2₁/c)": {"mean_static_permittivity": {"r²SCAN+rVV10": 22.4, "r²SCAN": 23.5, "PBEsol": 23.5, "LDA": 21.7, "HSE06": 22.6}, "static_permittivity's_principal_values": {"r²SCAN+rVV10": [17.9, 24.1, 25.1], "r²SCAN": [18.5, 24.5, 27.4], "PBEsol": [18.9, 25.0, 26.7], "LDA": [17.5, 23.0, 24.5], "HSE06": [17.9, 23.9, 26.0]}, "mean_optical_permittivity": {"r²SCAN+rVV10": 5.07, "r²SCAN": 4.91, "PBEsol": 5.52, "LDA": 5.54, "HSE06": 4.53}, "Hill_bulk_and_shear_moduli_GPa": {"r²SCAN+rVV10": [137, 81]}, "gap_eV": {"r²SCAN+rVV10": 2.18, "r²SCAN": 2.46, "PBEsol": 1.87, "LDA": 1.89, "HSE06": 3.7}, "lattice_constants_A": {"r²SCAN+rVV10": [5.287, 5.145, 5.261], "r²SCAN": [5.427, 5.187, 5.199], "PBEsol": [5.305, 5.149, 5.236], "LDA": [5.233, 5.102, 5.208], "HSE06": [5.415, 5.18, 5.178]}, "what_explains_them_in_r²SCAN+rVV10": {"angles_deg": [90.0, 90.0, 98.7], "volume_per_cation_site_A3": 35.36, "density_g_per_cm3": 5.791, "by_element": {"Sr": {"coordination": 6.7, "bond_A": 2.378, "bader_charge_e": 1.58, "mean_born_charge_e": 2.65, "shift_against_O_pm_per_MV_per_cm": 0.48}, "Zr": {"coordination": 6.6, "bond_A": 2.141, "bader_charge_e": 2.68, "mean_born_charge_e": 5.36, "shift_against_O_pm_per_MV_per_cm": 0.66}, "Mo": {"coordination": 5.8, "bond_A": 1.952, "bader_charge_e": 2.85, "mean_born_charge_e": 6.58, "shift_against_O_pm_per_MV_per_cm": 0.81}, "O": {"coordination": 3.2, "bond_A": 2.126, "bader_charge_e": -1.31, "mean_born_charge_e": -2.63}}, "largest_shear_stress_that_the_held_shape_leaves_GPa": 1.3, "effective_polar_frequency_per_cm": 325, "ions'_part_of_the_permittivity_33": {"linear": 18.8, "between fields of ±1 MV/cm": 18.8}}}}, "changes": {"from": "ZrO2, stress-free", "the polar phase's mean static permittivity": {"r²SCAN+rVV10": 6.1, "r²SCAN": 29.8, "PBEsol": 5.3, "LDA": 4.2, "methods_agree_on_the_sign": "yes"}, "the polar phase's e33, in C/m²": {"r²SCAN+rVV10": -1.16, "r²SCAN": -5.18, "PBEsol": -0.76, "LDA": -0.56, "methods_agree_on_the_sign": "yes"}, "the polar phase's d33 with its plane clamped, in pm/V": {"r²SCAN+rVV10": -4.3, "r²SCAN": -23.02, "PBEsol": -2.98, "LDA": -2.39, "methods_agree_on_the_sign": "yes"}, "the tetragonal phase's mean static permittivity": {"r²SCAN+rVV10": -11.9, "r²SCAN": -17.9, "PBEsol": -11.3, "LDA": -1.1, "HSE06": -13.5, "methods_agree_on_the_sign": "yes"}, "the monoclinic phase's mean static permittivity": {"r²SCAN+rVV10": 2.6, "r²SCAN": 3.4, "PBEsol": 2.9, "LDA": 2.2, "HSE06": 3.4, "methods_agree_on_the_sign": "yes"}}, "r²SCAN+rVV10_structure_of_the_polar_phase": {"cell_A": [[10.583, 0.0, 0.0], [0.0, 10.185, 0.0], [0.0, 0.0, 10.232]], "fractional_positions": {"Sr": "0.9907 0.9950 0.9956; 0.4910 0.4989 0.5012", "Zr": "0.9835 0.9906 0.5004; 0.0145 0.7543 0.7470; 0.0127 0.7590 0.2513; 0.9901 0.4934 0.9977; 0.9858 0.4910 0.4996; 0.0165 0.2557 0.7434; 0.0187 0.2594 0.2513; 0.7638 0.9886 0.7541; 0.7661 0.9919 0.2512; 0.7384 0.7620 0.0083; 0.7323 0.7644 0.5036; 0.7673 0.4958 0.2441; 0.7307 0.2571 0.0032; 0.7393 0.2506 0.4957; 0.4843 0.9909 0.9987; 0.4865 0.9951 0.5061; 0.5072 0.7604 0.7483; 0.5149 0.7620 0.2487; 0.4865 0.4935 0.0013; 0.5110 0.2564 0.7521; 0.2615 0.9880 0.7505; 0.2588 0.9910 0.2445; 0.2344 0.7525 0.9971; 0.2326 0.7594 0.4972; 0.2651 0.4877 0.7517; 0.2664 0.4942 0.2506; 0.2324 0.2558 0.0017; 0.2372 0.2583 0.5023", "Mo": "0.7676 0.4880 0.7493; 0.5127 0.2597 0.2523", "O": "0.8586 0.8386 0.8653; 0.8805 0.8556 0.6236; 0.8657 0.8603 0.3773; 0.8696 0.8438 0.1344; 0.9296 0.5752 0.8071; 0.8099 0.5839 0.5886; 0.9282 0.5941 0.3258; 0.8183 0.5878 0.0676; 0.8496 0.3629 0.8644; 0.8892 0.3549 0.6204; 0.8588 0.3630 0.3724; 0.8903 0.3586 0.1188; 0.9174 0.1007 0.7998; 0.8125 0.0876 0.5659; 0.9278 0.0988 0.3281; 0.8045 0.1012 0.0853; 0.6149 0.8762 0.8760; 0.6307 0.9125 0.6261; 0.6152 0.8929 0.3772; 0.6310 0.9005 0.1242; 0.6904 0.6262 0.8191; 0.5776 0.6844 0.5851; 0.6777 0.6503 0.3321; 0.5733 0.6587 0.0726; 0.6127 0.3921 0.8722; 0.6585 0.3869 0.6377; 0.6090 0.3725 0.3551; 0.6339 0.3926 0.1232; 0.6684 0.1449 0.8409; 0.5654 0.1687 0.5708; 0.6727 0.1559 0.3202; 0.5568 0.1666 0.0898; 0.3649 0.8583 0.8763; 0.3839 0.8612 0.6261; 0.3644 0.8708 0.3741; 0.3891 0.8562 0.1220; 0.4342 0.5936 0.8251; 0.3054 0.6067 0.5905; 0.4218 0.6036 0.3027; 0.3170 0.5844 0.0656; 0.3660 0.3585 0.8823; 0.3734 0.3442 0.6351; 0.3657 0.3450 0.3630; 0.3961 0.3518 0.1318; 0.4282 0.0909 0.8221; 0.3187 0.0891 0.5687; 0.4407 0.1109 0.3152; 0.3189 0.0871 0.0695; 0.1266 0.8753 0.8611; 0.1314 0.8921 0.6200; 0.1103 0.8950 0.3722; 0.1455 0.8768 0.1311; 0.1683 0.6391 0.8331; 0.0581 0.6616 0.5676; 0.1775 0.6558 0.3268; 0.0623 0.6583 0.0730; 0.1098 0.3811 0.8761; 0.1335 0.3965 0.6241; 0.1160 0.3927 0.3765; 0.1400 0.4032 0.1230; 0.1756 0.1489 0.8298; 0.0708 0.1579 0.5719; 0.1852 0.1538 0.3288; 0.0834 0.1700 0.0931"}}, "notes_on_the_results": {"doubts": ["In r²SCAN the polar cell lies 25% of the way from the pure phase to the tetragonal phase, so its piezoelectric constants can be far from an undistorted one's.", "The polar phase's softest strain has a modulus of 64 GPa in r²SCAN+rVV10, 37 GPa in r²SCAN, 62 GPa in PBEsol and 72 GPa in LDA, so the constants d that involve it are uncertain.", "The methods disagree widely on the polar phase's mean static permittivity: from 28.7 to 55.6.", "The methods disagree widely on the polar phase's e33, in C/m²: from -6.66 to -2.32."]}, "run_times": ["one phase's search with PET-MAD, and its r²SCAN+rVV10 relaxations in our DFT code, 6 runs (96 atoms): 259 to 554 s each on 8 vCPUs (AMD EPYC, Intel Xeon).", "r²SCAN+rVV10 relaxations and responses to fields and strains, for 3 phases, in our DFT code (96 atoms): 4,533 s on 16 vCPUs (Intel Xeon).", "the phases relaxed again in r²SCAN, in our DFT code, with steps from PET-MAD (96 atoms): 876 s on 8 vCPUs (Intel Xeon).", "r²SCAN relaxations and responses to fields and strains, for 3 phases, in our DFT code (96 atoms): 1,398 s on 16 vCPUs (AMD EPYC).", "the phases relaxed again in PBEsol, in our DFT code, with steps from PET-MAD (96 atoms): 223 s on 8 vCPUs (Intel Xeon).", "PBEsol relaxations and responses to fields and strains, for 3 phases, in our DFT code (96 atoms): 1,818 s on 16 vCPUs (Intel Xeon).", "the phases relaxed again in LDA, in our DFT code, with steps from PET-MAD (96 atoms): 706 s on 8 vCPUs (Intel Xeon).", "LDA relaxations and responses to fields and strains, for 3 phases, in our DFT code (96 atoms): 1,452 s on 16 vCPUs (Intel Xeon).", "HSE06 relaxations and responses to fields and strains, for 3 phases, in our DFT code (96 atoms): 14,756 s on 16 vCPUs (AMD EPYC)."]}